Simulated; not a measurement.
{"formula": "Ru3Ir", "space_group": "P6_3/mmc", "property": "Mössbauer parameters", "of": {"nucleus": "99Ru"}, "method": {"name": "r²SCAN", "program": "dft", "known_error": "In our tests its isomer shifts missed 11 measured ones by 0.06 mm/s on average, of a range of 1.9."}, "notes": ["The parameters are for atoms at rest. Velocities are for the γ ray of 89.4 keV. The coupling is eQVzz, for the excited level's tabulated quadrupole moment Q of +231 mb (Stone, IAEA, INDC(NDS)-0833, 2021).", "The isomer shift is against Ru metal, from the density at the nucleus by a straight line that is fitted to the measured shifts of 11 sites. Four of those are complex ions, which we calculated in salts of our own choice. We haven't compared this nucleus's calculated couplings with measured ones.", "Spin–orbit coupling is left out, which can move the gradients at and beside Ir. In our tests it moved some heavy elements' by next to nothing, and Bi's in Bi₂Se₃ by over half."], "values": {"sites": {"Ru": {"isomer_shift_mm_per_s": -0.05, "quadrupole_coupling_mm_per_s": -0.04, "Vzz_1e21_V_per_m2": -0.52, "asymmetry": 0.69, "Vzz_axis": "along c"}}}, "structure": {"cell": {"a": 5.425, "c": 4.285}, "sites": [["Ru", "6h", 0.8342, 0.6684, 0.25], ["Ir", "2c", "1/3", "2/3", 0.25]], "relaxed_in": "r²SCAN", "starting_structure": "a calculated one from the Materials Project"}, "ground_state": {"method": "r²SCAN", "program": "dft", "energy_above_hull_meV_per_atom": 0, "magnetic_order": "none"}, "notes_on_the_results": {"notes": ["By Löwdin's projections, Ru's d orbitals hold 7.19 electrons, and dxy + dx²−y² − (dxz + dyz)/2 − dz² is +0.04, with z along the axis of Vzz. These counts move charge from anions to cations, so they compare only between sites with like neighbours, and to about 0.03 electron. A positive imbalance makes Vzz more positive, but uneven p orbitals, which aren't counted, often outweigh it."]}, "run_times": {"this_property": ["r²SCAN single point with electric field gradients (8 atoms, 4,275 k-points): 16 s on 16 vCPUs (Intel Xeon).", "r²SCAN single point with electric field gradients (8 atoms, 2,160 k-points): 19 s on 4 vCPUs (AMD EPYC).", "r²SCAN single point (8 atoms, 972 k-points): 18 s on 4 vCPUs (AMD EPYC).", "Together these used 6.7 vCPU-minutes."]}}